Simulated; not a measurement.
{"formula": "CsNbO3", "space_group": "P2_1/c", "property": "effective masses", "method": {"name": "r²SCAN without spin–orbit coupling or phonons, as the bare bands' conductivity masses, averaged over each edge's carriers at 300 K", "program": "The DFT code and BoltzTraP2 26.3.1"}, "notes": ["A carrier's mass is the harmonic mean over directions.", "The distance to the next band is the least at one k-point, among the states within 0.1 eV of the edge.", "A density-of-states mass gives the effective density of states at 300 K, and can lie under the conductivity mass where a band isn't parabolic.", "Values are capped at 50 mₑ. A heavier mass is only rough, and the interpolation's noise can make it far too light.", "Coordinates of k are in the reciprocal axes of the conventional cell.", "The remaining notes are on the crystal's structure and ground state.", "In a wide-gap oxide of Ti, V, Nb, Ta, Mo or W, the gap in r²SCAN is typically 0 to 15% below the measured edge of absorption, by our tests."], "caution": "Some of these results are doubtful; see the notes after them.", "values": {"electron_mass_mₑ": 9.5, "electron_masses_by_direction_mₑ": {"at 2° from a": 4.4, "at 2° from the normal to the ab plane": 18, "along b": 29}, "electron_density_of_states_mass_mₑ": 6.2, "effective_density_of_conduction_states_at_300_K_per_cm3": 3.8e+20, "conduction_bottom_at": "Γ", "distance_to_the_next_conduction_band_eV": 0.0, "hole_mass_mₑ": 6.9, "hole_masses_by_direction_mₑ": {"at 6° from a": 2.8, "at 6° from the normal to the ab plane": 14, "along b": "over 50"}, "hole_density_of_states_mass_mₑ": 8.0, "effective_density_of_valence_states_at_300_K_per_cm3": 5.7e+20, "valence_top_at": "zone-boundary point k = (0, 0.5, 0.5)", "distance_to_the_next_valence_band_eV": 0.0}, "structure": {"cell": {"a": 5.13, "b": 16.032, "c": 9.248, "beta": 93.16}, "sites": [["Cs", "4e", 0.0944, 0.2419, 0.2066], ["Cs", "4e", 0.3845, 0.6067, 0.0123], ["Nb", "4e", 0.0288, 0.5018, 0.3151], ["Nb", "4e", 0.4608, 0.6042, 0.5528], ["O", "4e", 0.108, 0.0442, 0.3504], ["O", "4e", 0.1712, 0.608, 0.6739], ["O", "4e", 0.2492, 0.0354, 0.0403], ["O", "4e", 0.2491, 0.5998, 0.3696], ["O", "4e", 0.3223, 0.0648, 0.766], ["O", "4e", 0.4392, 0.2109, 0.9563]], "relaxed_in": "r²SCAN", "starting_structure": "a measured one from the Crystallography Open Database"}, "ground_state": {"method": "r²SCAN", "program": "dft", "energy_above_hull_meV_per_atom": 0, "magnetic_order": "none"}, "notes_on_the_results": {"notes": ["Holes, whose edge lies at the zone-boundary point k = (0, 0.5, 0.5): 2.79 mₑ at 6° from a, 13.6 at 6° from the normal to the ab plane and 200 along b, with a harmonic mean of 6.87. Their density-of-states mass, with all bands and valleys, is 8.02 mₑ. Two bands meet at the edge, to within 5 meV."], "on_the_method": {"known_error": "We have no test on bands as narrow as its electrons' and holes', whose masses depend strongly on the functional, and whose real carriers often hop as small polarons."}}, "run_times": {"this_property": ["r²SCAN single point with band energies, 4 runs (40 atoms, 12 k-points): from 21 s (bands at 29 k-points) to 2.0 min (bands at 320 k-points) on 16 vCPUs, summing to 5.2 min.", "r²SCAN single point with band energies (40 atoms, 12 k-points, bands at 1 k-point): 24 s on 4 vCPUs (AMD EPYC).", "BoltzTraP2, band interpolation and Boltzmann transport (40 atoms, 19 bands, 173 irreducible k-points): 3 s on 4 vCPUs (AMD EPYC).", "Together these used 85 vCPU-minutes."]}}